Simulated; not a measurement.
{"film": "amorphous In–Sn–Zn oxide (In:Sn:Zn = 1:1:1)", "defect": "one added H", "series": "Added H atoms in amorphous In–Sn–Zn oxide (In:Sn:Zn = 1:1:1), from site to site", "method": "Plane-wave PAW DFT in our DFT code, at the one k-point (¼, ¼, ¼) and at the film's own fixed lattice. r²SCAN found the structures, with the middle of a smooth cutoff at 330 eV in the searches and then at 540 eV. HSE06, DD-PBE0 and HISS are single points at those structures, at 510 eV. DD-PBE0 has 1/ε∞ = 0.256 of exact exchange, by the film's calculated ε∞, and HISS is a double range-separated hybrid. An even number of electrons was relaxed without spin, and then tested for a lower magnetic state in r²SCAN, but in the hybrids only at saddles with a narrow gap. \"HSE06, relaxed\" is no single point, but has each structure converged again in HSE06. At each charge DFT relaxed starting structures about the site, and for a full shell that stayed there a learned potential proposed more. The lowest form at the site was taken, which needn't be the lowest in the cell. Where hops were searched, it then settled, step by step, into any lower minimum that it reaches with its electrons kept, either over less than 0.2 eV or, if that minimum is no hop away, by a way no higher than its lowest hop. Values are for the settled form unless they say otherwise. H was searched throughout one sphere, of radius 3.5 Å about an O, so its forms lie at different places. At +1 it's a hydroxyl. At −1 it was searched as H⁻ on metal, and separately as a hydroxyl beside two electrons that metals trap within 4.2 Å of the H, and a level takes the lower of those in each method unless it says otherwise. That second search mostly began by drawing two metals together as the O between them made way, or by making room for a lone pair on any Sn, Sb or Ge. It had no learned potential, hops or settling, so how fast its form arises is unknown, and charge 0 wasn't started from it. A hop moves an O or H by over 1.5 Å to another site, or changes what an H is bonded to. It keeps any trapped electrons at every minimum and saddle on its way, and in r²SCAN has a barrier back of at least 0.15 eV. Its barrier is r²SCAN's highest saddle over the start, with no zero-point energy or correction for images. Where it has several, those within 0.1 eV of that one were tested too, and some lower ones, as where its prefactor is large. Its rate adds the waiting time over any of them that lengthens the wait by a quarter or more in some method. An untested one may still be the slowest. A rate is along that one way, and counts no time in any minimum but the start. A hop's end may fall further. A single hop may be undone, so these aren't the activation energies of diffusion. Climbing-image nudged elastic bands (NEBs) ran towards the likeliest neighbouring minima. A saddle was sought at each hump, and any that converged was relaxed down both sides, until saddles, or NEBs with no hump, joined the two ends, or a few rounds had run. The lowest hops found are given, with each sort of end in turn. Rates are from harmonic transition-state theory with quantum modes and no thermal expansion, times Skodje and Truhlar's tunnelling factor for a parabolic barrier. A prefactor is one saddle's rate divided by exp(−barrier/kT), so it includes the zero-point energy, which the barrier leaves out. Every method's rate has r²SCAN's prefactor, in which any other mode within 15 cm⁻¹ of zero counts as 15. The modes are the whole cell's, at the lower cutoff. Structures and charges are r²SCAN's. A metal counts as bonded to O and to H within 2.65 and 2.45 Å for In, 2.6 and 2.35 Å for Sn and 2.5 and 2.25 Å for Zn. A bond to O is broken or made if it passes that by 0.15 Å on both sides. Coordinates are in Å from the O, the vacant site, the H or the middle of two H.", "film's_making": "The film is modelled by 6 cubic and periodic cells of 150 atoms, with no surface and no hydrogen of their own. They're fully oxidised (In at +3, Sn at +4, Zn at +2), so no cation dopes them, and they have no carriers. A learned potential cooled each from a melt, at 30 K/ps from 1,900 to 700 K, at no pressure. Its cations began mixed at random, and cells so small can't show whether they would separate. 1 more of this film's cells was dropped for beginning to crystallise. r²SCAN relaxed the cells to zero pressure, though a cube keeps a shear stress, mostly of 1 to 2 GPa, and aged them: it put a vacancy (neutral, and +2) or a proton at each O, or a hydride beside each metal atom, relaxed, undid that and relaxed again, and kept forms that were over 0.04 eV lower with no O–O or metal–metal bond. A wider search can still find lower ones. A sputtered or ALD film isn't made so, and its structure may differ.", "known_errors": "A random sample of defects was repeated, across some tens of amorphous oxides of In or Sn with various other cations. At the same structures, 55 r²SCAN barriers differed in VASP by 0.04 eV (root mean square; 5% of their mean). Against the RPA at the same structures, 227 barriers differed by 14% of their mean in r²SCAN, 8% in HSE06, 7% in DD-PBE0 and 18% in HISS (root mean squares). On average r²SCAN's were 7% lower, and HISS's 7% higher. The following tests are of the same methods in amorphous In–Ga–Zn oxides, and not in this film. At 34 sites r²SCAN's search was repeated with twice the effort and another seed. Of their 50 lowest barriers, 37 stayed within 0.05 eV. The rest moved by a median of 24%, and three several-fold, mostly as the defect began in another form. At the full cutoff and with opposite finite differences, 12 hops' r²SCAN prefactors moved by 0.08 of a decade (root mean square; 20%), but the harmonic approximation itself wasn't tested. Converged again in cells eight times as large, in r²SCAN at the lower cutoff, 61 barriers moved by 0.10 eV (root mean square; 12% of their mean), and most where the defect rearranges the film widely. Nine more had saddles whose filled level lay over r²SCAN's conduction edge or within 0.3 eV of it, and at least four of those ionised. Even with their electrons kept at the defect, the nine fell by 25% on average (17% in HSE06 at those structures), and two by over 75%. ", "lab_check": "Nothing that this method gives for defects in this film has been checked against measurements. Against six measured amorphous oxides with Sn or Mg, HSE06's gaps were on average 31% too narrow, and HISS's and DD-PBE0's 12 and 15% off (root mean squares). What follows is of the same method in oxides of In, Ga and Zn alone. We found no measurement of single hops in a film, or of H⁻'s, so only H⁺'s long-range diffusion was tested. For H⁺ in crystalline In₂O₃, HSE06's diffusivity at 450 °C was 6 times the measured one, within our bar of 30 times, but its activation energy was 44% (0.21 eV) too high, which misses our bar of 25%. In amorphous InGaZnO₄, HSE06's diffusivity (a geometric mean of eight cells) was off from four measured ones by a factor of 12 (from the logarithms' root mean square), within the bar of 30, being about 12 times too low at 100 °C and 19 times too high at 400. Its activation energy was 54% (0.44 eV) over the slope through those four, which misses the bar of 25%, and the other methods' were 46 to 68% over. The search was widened after the first comparison, in which HSE06 had a factor of 14 and 61%. The four are from one study, by way of a later paper's figure, of films rich in H whose ratio we took to be 1:1:1, and don't lie on one line: deuterium's slope up to 200 °C is 0.89 eV, and H's from 300 °C is 1.29. In crystalline ZnO, where we set no bar as measured slopes disagree, HSE06's diffusivity at 300 °C was about 85 times two measured ones, which traps may lower. Models of films' anneals and transistors' drift that were built on like calculations have missed their tests against measurements.", "cell": {"atoms": "In20 Sn20 Zn20 O90", "side_Å": 12.32, "film's_density_g/cm³": 6.49}, "site": "cell 4, site 68, an O that was chosen at random, apart from its cell's others", "charges": [{"charge": "+1", "start": {"hydrogen_is": "a hydroxyl", "hydrogen": [{"nearest_O_Å": 0.993, "next_O_Å": 1.74, "between_those_O_Å": 2.72, "nearest_O's_metals": "Zn at 2.07 Å (4 O), In at 2.15 Å (6 O), In at 2.26 Å (6 O)", "Bader_charge_e": 0.62}]}, "search": "17 relaxations at neighbouring places, 41 NEBs and 52 saddles", "hops": [{"hop": "the proton moves to another O", "saddles_on_the_way": 2, "H_moves_Å": [3.54], "film's_change": {"furthest_move": "Zn by 0.71 Å", "move_over_0.5_Å": "1 Zn", "bonds_broken": "1 In–O and 1 Zn–O", "bonds_made": "1 Zn–O"}, "saddle": {"its_unstable_mode_moves_most": "H", "hydrogen": [{"nearest_O_Å": 1.235, "next_O_Å": 1.25, "between_those_O_Å": 2.48, "nearest_O's_metals": "Zn at 2.08 Å (4 O), Zn at 2.11 Å (5 O), In at 2.16 Å (6 O)", "Bader_charge_e": 0.6}], "atoms_within_3.5_Å_of_the_moving_H_xyz": "H 0.00 0.00 0.00; O -1.21 -0.08 -0.23; O 1.23 0.20 0.15; Zn -0.31 0.74 -1.92; In -1.40 -2.04 0.67; O -0.65 -0.67 2.44; Sn 1.54 2.25 0.45; O 0.19 2.49 -1.19; In 1.39 -0.01 2.41; O 1.25 -0.33 -2.48; O 0.28 -2.82 -0.17; Zn -1.59 1.18 2.08; O 0.33 2.17 2.05; Sn 2.97 0.07 -1.39; Zn -3.06 -0.04 -1.24; In 1.31 -2.58 -1.90", "imaginary_wavenumber_cm⁻¹": 1106}, "end": {"hydrogen_is": "a hydroxyl", "hydrogen": [{"nearest_O_Å": 0.974, "next_O_Å": 1.95, "between_those_O_Å": 2.9, "nearest_O's_metals": "Zn at 2.05 Å (5 O), Zn at 2.06 Å (6 O), In at 2.19 Å (6 O)", "Bader_charge_e": 0.58}]}, "end_over_the_start_eV": {"r²SCAN": 0.32, "HSE06": 0.28, "DD-PBE0": 0.27, "HISS": 0.22, "HSE06, relaxed": 0.28}, "barrier_eV": {"r²SCAN": 1.0, "HSE06": 1.02, "DD-PBE0": 1.02, "HISS": 1.04, "HSE06, relaxed": 1.0}, "barrier's_range_across_methods": {"eV": 0.04, "percent_of_their_mean": 4}, "zero-point_change_eV": -0.13, "rates": {"100 °C": {"prefactor_THz": 1400.0, "log10_of_the_rate_per_second": {"r²SCAN": 1.6, "HSE06": 1.4, "DD-PBE0": 1.3, "HISS": 1.1, "HSE06, relaxed": 1.7}, "range_in_decades": 0.6, "H's_rate_over_D's": 6.3}, "250 °C": {"prefactor_THz": 320.0, "log10_of_the_rate_per_second": {"r²SCAN": 4.9, "HSE06": 4.7, "DD-PBE0": 4.7, "HISS": 4.5, "HSE06, relaxed": 4.9}, "range_in_decades": 0.4, "H's_rate_over_D's": 3.3}, "400 °C": {"prefactor_THz": 160.0, "log10_of_the_rate_per_second": {"r²SCAN": 6.7, "HSE06": 6.6, "DD-PBE0": 6.5, "HISS": 6.4, "HSE06, relaxed": 6.7}, "range_in_decades": 0.3, "H's_rate_over_D's": 2.5}}}, {"hop": "the proton moves to another O", "saddles_on_the_way": 6, "at_the_highest": "a rearrangement on the way", "H_moves_Å": [4.37], "film's_change": {"furthest_move": "In by 1.59 Å", "move_over_0.5_Å": "2 In and 1 Zn", "bonds_broken": "6 In–O", "bonds_made": "2 In–O and 2 Zn–O"}, "saddle": {"its_unstable_mode_moves_most": "H", "hydrogen": [{"nearest_O_Å": 0.97, "next_O_Å": 2.41, "between_those_O_Å": 2.83, "nearest_O's_metals": "Sn at 2.24 Å (6 O), In at 2.30 Å (5 O), In at 2.56 Å (5 O)", "Bader_charge_e": 0.56}], "atoms_within_3.5_Å_of_the_moving_H_xyz": "H 0.00 0.00 0.00; O -0.75 0.48 -0.39; O 1.87 1.51 -0.10; In 0.16 2.32 0.66; In -1.64 -1.91 -0.66; O -0.31 -1.44 -2.14; Sn -0.52 0.48 -2.62; O 1.08 0.56 2.49; Zn 1.76 -2.20 -0.52; O 0.10 -2.96 0.06; O -1.22 -1.55 2.20; Zn 2.71 0.58 1.36; O -1.25 2.01 2.19; O 2.95 -1.21 0.61; O 1.45 0.76 -3.01; O -0.69 2.45 -2.30", "imaginary_wavenumber_cm⁻¹": 88}, "end": {"hydrogen_is": "a hydroxyl", "hydrogen": [{"nearest_O_Å": 0.971, "next_O_Å": 2.47, "between_those_O_Å": 2.85, "nearest_O's_metals": "In at 2.23 Å (6 O), Sn at 2.24 Å (6 O), In at 2.35 Å (7 O)", "Bader_charge_e": 0.58}]}, "end_over_the_start_eV": {"r²SCAN": 0.51, "HSE06": 0.57, "DD-PBE0": 0.57, "HISS": 0.59, "HSE06, relaxed": 0.57}, "barrier_eV": {"r²SCAN": 1.02, "HSE06": 1.0, "DD-PBE0": 1.01, "HISS": 1.0, "HSE06, relaxed": 1.01}, "barrier's_range_across_methods": {"eV": 0.02, "percent_of_their_mean": 2}, "zero-point_change_eV": -0.01, "rates": {"100 °C": {"prefactor_THz": 10.0, "log10_of_the_rate_per_second": {"r²SCAN": -0.8, "HSE06": -0.6, "DD-PBE0": -0.6, "HISS": -0.5, "HSE06, relaxed": -0.6}, "range_in_decades": 0.3, "H's_rate_over_D's": 1.0}, "250 °C": {"prefactor_THz": 11.0, "log10_of_the_rate_per_second": {"r²SCAN": 3.2, "HSE06": 3.4, "DD-PBE0": 3.3, "HISS": 3.4, "HSE06, relaxed": 3.4}, "range_in_decades": 0.2, "H's_rate_over_D's": 1.0}, "400 °C": {"prefactor_THz": 12.0, "log10_of_the_rate_per_second": {"r²SCAN": 5.4, "HSE06": 5.5, "DD-PBE0": 5.5, "HISS": 5.6, "HSE06, relaxed": 5.5}, "range_in_decades": 0.2, "H's_rate_over_D's": 1.0}}}, {"hop": "the proton moves to another O", "saddles_on_the_way": 3, "H_moves_Å": [3.77], "film's_change": {"furthest_move": "Zn by 1.65 Å", "move_over_0.5_Å": "1 Zn, 2 In and 3 O", "bonds_broken": "6 In–O and 2 Zn–O", "bonds_made": "3 In–O and 2 Zn–O"}, "saddle": {"its_unstable_mode_moves_most": "H", "hydrogen": [{"nearest_O_Å": 0.977, "next_O_Å": 2.04, "between_those_O_Å": 2.74, "nearest_O's_metals": "Zn at 1.93 Å (4 O), In at 2.11 Å (6 O), Zn at 2.40 Å (4 O)", "Bader_charge_e": 0.6}], "atoms_within_3.5_Å_of_the_moving_H_xyz": "H 0.00 0.00 0.00; O -0.05 0.11 0.97; O -1.52 -0.53 -1.26; Zn -1.13 -1.85 0.11; In -0.73 2.11 1.05; O -0.35 2.34 -1.06; Zn 0.88 -0.73 2.44; O 1.27 0.22 -2.38; In 2.78 0.45 -0.41; O 2.55 -0.40 1.49; In -0.61 -0.46 -3.09; O -2.68 1.40 1.19; O -2.62 -1.51 1.21; In -3.36 0.15 -0.64; O 2.85 -1.54 -1.15; O -0.51 -3.32 -0.84", "imaginary_wavenumber_cm⁻¹": 220}, "end": {"hydrogen_is": "a hydroxyl", "hydrogen": [{"nearest_O_Å": 1.061, "next_O_Å": 1.39, "between_those_O_Å": 2.44, "nearest_O's_metals": "In at 2.15 Å (6 O), In at 2.17 Å (7 O), In at 2.23 Å (6 O)", "Bader_charge_e": 0.64}]}, "end_over_the_start_eV": {"r²SCAN": -0.37, "HSE06": -0.49, "DD-PBE0": -0.48, "HISS": -0.58, "HSE06, relaxed": -0.49}, "barrier_eV": {"r²SCAN": 1.15, "HSE06": 1.05, "DD-PBE0": 1.05, "HISS": 0.93}, "barrier's_range_across_methods": {"eV": 0.22, "percent_of_their_mean": 21}, "zero-point_change_eV": 0.0, "other_saddles_that_slow_it": [{"over_r²SCAN's_highest_eV": {"r²SCAN": -0.23, "HSE06": -0.15, "DD-PBE0": -0.14, "HISS": -0.03}, "imaginary_wavenumber_cm⁻¹": 739, "zero-point_change_eV": -0.1, "prefactor_THz": {"100 °C": 200.0, "250 °C": 87.0, "400 °C": 56.0}}], "rates": {"100 °C": {"prefactor_THz": 27.0, "log10_of_the_rate_per_second": {"r²SCAN": -2.1, "HSE06": -0.7, "DD-PBE0": -0.7, "HISS": 0.8}, "range_in_decades": 2.9, "H's_rate_over_D's": 1.3}, "250 °C": {"prefactor_THz": 31.0, "log10_of_the_rate_per_second": {"r²SCAN": 2.4, "HSE06": 3.4, "DD-PBE0": 3.4, "HISS": 4.4}, "range_in_decades": 2.0, "H's_rate_over_D's": 1.2}, "400 °C": {"prefactor_THz": 34.0, "log10_of_the_rate_per_second": {"r²SCAN": 4.9, "HSE06": 5.7, "DD-PBE0": 5.7, "HISS": 6.4}, "range_in_decades": 1.5, "H's_rate_over_D's": 1.1}}, "notes": ["At the saddle, relaxing in HSE06 led to another structure, with a move of 0.6 Å, so that has no value.", "Its rates, and H's over D's (in r²SCAN), count the other saddle given too, while the barrier and the prefactor beside them are those of r²SCAN's highest alone. A height over it is from single points at both saddles, as the search left them, with spin tested only at a narrow gap."]}], "notes": ["The search ended while the defect was still finding lower forms, so few of this one's hops were tried."]}, {"charge": "−1", "start": {"hydrogen_is": "H on metal", "hydrogen": [{"nearest_O_Å": 2.41, "its_metals": "Zn at 1.72 Å (4 O), In at 1.87 Å (5 O)", "Bader_charge_e": -0.44}]}, "search": "41 relaxations at neighbouring places, 12 NEBs and 24 saddles", "ionising": "It can give electrons to the conduction band, as it becomes a hydroxyl. In r²SCAN the lowest such way found has its top 0.84 eV over the start. That is only an upper bound, and has no rate, since the band lies well over its true edge at this k-point.", "hops": [{"hop": "H moves among the metals", "saddles_on_the_way": 1, "H_moves_Å": [3.9], "film's_change": {"furthest_move": "O by 0.56 Å", "move_over_0.5_Å": "1 O and 1 In", "bonds_made": "1 In–O"}, "saddle": {"its_unstable_mode_moves_most": "H", "hydrogen": [{"nearest_O_Å": 2.435, "its_metals": "Zn at 1.90 Å (4 O), In at 2.40 Å (5 O), In at 2.41 Å (6 O)", "Bader_charge_e": -0.49}], "atoms_within_3.5_Å_of_the_moving_H_xyz": "H 0.00 0.00 0.00; Zn -0.08 0.06 -1.89; In 0.42 -1.88 1.44; In -1.33 1.07 1.70; O 1.38 1.35 -1.49; O -1.61 -1.16 1.44; O 0.51 0.23 2.42; O -1.86 -0.68 -1.55; Sn 2.53 -0.09 -0.72; O 1.39 -1.53 -1.67; O 2.38 -1.21 1.01; Zn 0.83 2.93 -0.42; O -0.78 2.90 0.81; Sn -3.04 -1.36 0.09; O -3.23 0.82 0.43; O 3.13 1.25 0.70", "imaginary_wavenumber_cm⁻¹": 305}, "end": {"hydrogen_is": "H on metal", "hydrogen": [{"nearest_O_Å": 2.098, "its_metals": "In at 1.79 Å (5 O), Sn at 1.99 Å (6 O)", "Bader_charge_e": -0.4}]}, "end_over_the_start_eV": {"r²SCAN": 0.3, "HSE06": 0.38, "DD-PBE0": 0.38, "HISS": 0.53, "HSE06, relaxed": 0.38}, "barrier_eV": {"r²SCAN": 0.79, "HSE06": 0.88, "DD-PBE0": 0.89, "HISS": 1.07, "HSE06, relaxed": 0.88}, "barrier's_range_across_methods": {"eV": 0.28, "percent_of_their_mean": 31}, "zero-point_change_eV": -0.1, "rates": {"100 °C": {"prefactor_THz": 250.0, "log10_of_the_rate_per_second": {"HSE06": 2.5, "DD-PBE0": 2.4, "HISS": -0.1, "HSE06, relaxed": 2.5}, "range_in_decades": 2.6, "H's_rate_over_D's": 1.9}, "250 °C": {"prefactor_THz": 140.0, "log10_of_the_rate_per_second": {"HSE06": 5.7, "DD-PBE0": 5.6, "HISS": 3.8, "HSE06, relaxed": 5.6}, "range_in_decades": 1.8, "H's_rate_over_D's": 1.6}, "400 °C": {"prefactor_THz": 110.0, "log10_of_the_rate_per_second": {"HSE06": 7.4, "DD-PBE0": 7.4, "HISS": 6.0, "HSE06, relaxed": 7.4}, "range_in_decades": 1.4, "H's_rate_over_D's": 1.5}}, "notes": ["At the saddle, in r²SCAN, the highest filled level lies over the conduction edge or within 0.3 eV of it, so in a larger cell the band may take its electrons."]}]}], "note_on_the_runs": "A run of rough relaxations has up to four, with the time of all and the steps of the longest.", "run_times": ["rough r²SCAN relaxations of a search, in our DFT code, 16 runs (151 atoms): 109 to 1,653 s each on 4 vCPUs (AMD EPYC, Intel Xeon).", "rough r²SCAN bands, with their saddles and descents, in our DFT code, 53 runs (151 atoms): 254 to 8,944 s each on 4 vCPUs (AMD EPYC, Intel Xeon).", "r²SCAN saddle search and single point, in our DFT code, 5 runs (151 atoms): 136 to 554 s each on 8 vCPUs (AMD EPYC, Intel Xeon).", "single points in HSE06, DD-PBE0, HISS, with the search for lower states, in our DFT code, 2 runs (151 atoms): 38 to 39 s each on one H100.", "HSE06 saddle search and single point, in our DFT code (151 atoms): 47 s on one H100.", "r²SCAN relaxation and single point, in our DFT code, 4 runs (151 atoms): 210 to 536 s each on 8 vCPUs (AMD EPYC, Intel Xeon).", "HSE06 relaxation and single point, in our DFT code (151 atoms): 23 s on one H100.", "the whole cell's rough r²SCAN force constants, by finite differences, in our DFT code, 7 runs (151 atoms): 141 to 176 s each on one H100.", "single points in HSE06, DD-PBE0, HISS, with the search for lower states, in our DFT code, 6 runs (151 atoms): 550 to 839 s each on 16 vCPUs (AMD EPYC).", "HSE06 saddle search and single point, in our DFT code, 3 runs (151 atoms): 548 to 1,169 s each on 16 vCPUs (AMD EPYC, Intel Xeon).", "HSE06 relaxation and single point, in our DFT code, 3 runs (151 atoms): 388 to 883 s each on 16 vCPUs (AMD EPYC, Intel Xeon).", "single points in r²SCAN, HSE06, DD-PBE0, HISS, with the search for lower states, in our DFT code, 2 runs (151 atoms): 42 s each on one H100."]}